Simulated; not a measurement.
{"material": "Cmcm VB(001) on Pm-3m HfIr₃(100)", "family": "joints between two conductors", "design": {"substrate": "HfIr3", "film": "VB", "fit": 1}, "method": "One abrupt interface between two stoichiometric slabs in vacuum, at 0 K, with the film strained to the substrate. Indices are on the axes of each space group's standard setting. Each crystal was relaxed beforehand in r²SCAN+rVV10 in VASP. The learned potential PET-MAD ranked its faces and endings, and with D3 chose the arrangement, and but for magnetic metals and some other magnets set the film's thinning and inner displacements and each slab's far face, which DFT holds as they are. r²SCAN+rVV10 in our DFT code (PAW, 480 eV, dipole correction) relaxed up to 6 Å on each side of the interface, and the same atoms of each slab alone, for up to three pairs of endings. The values are those of the pair with the highest work of separation less the cost of its two cuts, which is the potential's less what the bare slabs gain in DFT.", "check_against_measurements": {"summary": "The works were compared with published values for 30 pairs. The 6 pairs of solid elements, whose values rest on estimated surface energies, were 0.27 J/m² off (root mean square), but the 24 of a metal on a carbide, nitride or boride, mostly measured as liquid drops and then raised by 28% (the median by which the solid metals' calculated surface energies exceed their liquids' measured surface tensions), were 1.3 J/m² too high on average, and their differences hardly beat predicting none (1.15 against 1.26 J/m²). The work functions of 41 faces, nearly all of elements, were 0.31 eV off, and 0.11 eV too low on average. Works between other compounds, and the distance, are unchecked. About a fifth of the library was added after this comparison: most of its magnets, ordered alloys and semimetals, every crystal of over 24 atoms, and those with Pr, Nd or a noble gas.", "properties": {"work of separation": {"bar": "missed, with an error in a change of 1.18 J/m², against a bar of 0.45 and 1.44 for predicting no change", "least_change_taken_as_resolved": "1.45 J/m²"}, "contact potential": {"bar": "missed, with an error in a change of 0.41 eV, against a bar of 0.30 and 0.82 for predicting no change", "least_change_taken_as_resolved": "0.45 eV"}}}, "warnings": ["Nothing tests how far the two crystals would react in time, or whether this interface could be grown. Other faces, endings or oxygen contents can give very different values."], "substrate": {"formula": "HfIr3", "space_group": "Pm-3m", "lattice_lengths_A": [3.926, 3.926, 3.926], "face": "(100)", "cells_in_the_ending": 1, "outer_planes_before_relaxing": "Ir₂, HfIr at 2.0 Å", "on_the_relaxed_bare_face": "each element's outermost atom lies at a depth of 0.0 Å for Ir and 1.9 Å for Hf", "bare_work_function_eV": 5.15}, "film": {"formula": "VB", "space_group": "Cmcm", "lattice_lengths_A": [3.031, 7.999, 2.955], "face": "(001)", "cells_in_the_ending": 1, "outer_planes_before_relaxing": "VB, VB at 1.5 Å, VB at 3.0 Å", "on_the_relaxed_bare_face": "each element's outermost atom lies at a depth of 0.0 Å for B and 0.0 Å for V", "note": "The lattice lengths are the unstrained crystal's, and the bare levels the strained film's.", "bare_work_function_eV": 4.06}, "fit": "5 cells of VB(001) on 4 of HfIr₃(100), with [010] along [010], in 61.7 Å² and 128 atoms; the film is strained by +3.6% and −1.8% in the plane and −0.3% along its normal", "values": {"work_of_separation_J_per_m2": 5.81, "shortest_distance_across_A": 2.08, "contact_potential_eV": -1.09}, "standard_errors": {}, "definitions": {"work_of_separation_J_per_m2": "The energy to part the interface into two relaxed slabs, with the film still strained.", "shortest_distance_across_A": "The shortest distance between an atom of the substrate and one of the film.", "contact_potential_eV": "The film's work function less the substrate's, on the bare faces that join."}, "search": ["the learned potential PET-MAD, with D3's dispersion, relaxed 32 placings of 2 pairs of endings, and has a work of separation of 6.25 J/m² for this one", "HfIr₃ ends, before relaxing and in one cell of its face, in Ir₂, HfIr at 2.0 Å", "VB ends, before relaxing and in one cell of its face, in VB, VB at 1.5 Å, VB at 3.0 Å"], "other_endings": ["in the same DFT with HfIr₃ ending in HfIr, Ir₂ at 2.0 Å, which ranks 0.68 J/m² behind: contact potential −0.81 eV and work of separation 5.14 J/m², with a bare work function of 4.87 eV for HfIr₃ and V–Ir nearest across (its joined cell's furthest atom, of Ir, moved 0.27 Å)"], "bonding": "shortest distance across 2.08 Å (B–Ir, the film's atom first); contacts within 1.17 times their covalent radii and 0.7 Å of both atoms' shortest: B–Ir 14.6 per nm² at 2.08–2.39 Å, V–Ir 21.1 per nm² at 2.30–2.90 Å", "structure": {"cell_A": [[-7.852, 0.0, 0.0], [-3.926, -7.852, 0.0], [0.0, 0.0, 35.84]], "symbols": "Hf Ir Ir Ir Hf Ir Ir Ir Hf Ir Ir Ir Hf Ir Ir Ir Hf Ir Ir Ir Hf Ir Ir Ir Hf Ir Ir Ir Hf Ir Ir Ir Hf Ir Ir Ir Hf Ir Ir Ir Hf Ir Ir Ir Hf Ir Ir Ir V B V B V B V B V B V B V B V B V B V B V B V B V B V B V B V B V B V B V B V B V B V B V B V B V B V B V B V B V B V B V B V B V B V B V B V B V B V B V B V B", "substrate_atoms": 48, "positions_from_the_learned_potential_A": [[-7.85, -3.93, 6.96], [-5.89, -1.97, 6.96], [-7.85, -1.97, 8.87], [-5.89, -3.93, 8.87], [-7.85, -3.93, 10.89], [-5.89, -1.96, 10.84], [-7.85, -1.97, 12.82], [-5.88, -3.93, 12.82], [-7.81, -3.95, 14.72], [-5.87, -1.94, 14.84], [-7.84, -2.12, 16.7], [-5.9, -4.05, 17.13], [-3.92, -3.93, 6.96], [-1.96, -1.97, 6.96], [-3.92, -1.97, 8.87], [-9.81, -3.93, 8.87], [-3.93, -3.93, 10.89], [-1.96, -1.96, 10.84], [-3.92, -1.96, 12.82], [-1.97, -3.92, 12.84], [-3.96, -3.88, 14.76], [-1.94, -1.98, 14.84], [-3.91, -1.8, 16.7], [-2.01, -3.92, 16.77], [-3.92, -0.0, 6.96], [-5.89, -5.89, 6.96], [-7.85, -5.89, 8.87], [-1.96, -0.0, 8.87], [-7.85, -7.85, 10.89], [-5.89, -5.89, 10.84], [-7.84, -5.89, 12.81], [-5.88, -7.85, 12.82], [-7.82, -7.82, 14.72], [-5.89, -5.89, 14.85], [-7.94, -5.89, 16.72], [-5.9, -7.73, 17.13], [-7.85, -0.0, 6.96], [-9.81, -5.89, 6.96], [-3.92, -5.89, 8.87], [-5.89, -0.0, 8.87], [-3.93, -7.85, 10.89], [-9.82, -5.89, 10.84], [-3.93, -5.89, 12.84], [-5.89, -0.0, 12.84], [-0.04, -0.04, 14.76], [-9.79, -5.89, 14.8], [-3.89, -5.88, 16.54], [-5.94, -0.0, 16.77], [-5.87, -1.18, 28.88], [-3.48, -1.18, 28.88], [-8.1, -7.46, 27.49], [-10.35, -7.46, 27.45], [-5.81, -1.18, 25.98], [-3.53, -1.18, 25.98], [-8.1, -7.46, 24.51], [-10.37, -7.46, 24.51], [-5.81, -1.18, 23.05], [-3.53, -1.17, 23.04], [-8.1, -7.45, 21.57], [-10.38, -7.46, 21.61], [-5.8, -1.18, 20.11], [-3.54, -1.19, 20.09], [-8.14, -7.52, 18.63], [-10.37, -7.4, 18.74], [-5.87, -7.46, 28.88], [-11.33, -7.46, 28.88], [-4.18, -5.89, 27.49], [-6.43, -5.89, 27.45], [-5.81, -7.46, 25.98], [-11.38, -7.46, 25.98], [-4.17, -5.88, 24.51], [-6.45, -5.89, 24.51], [-5.81, -7.45, 23.04], [-11.39, -7.46, 23.06], [-4.18, -5.89, 21.6], [-6.46, -5.89, 21.55], [-5.83, -7.46, 20.05], [-11.37, -7.45, 20.15], [-4.21, -5.89, 18.79], [-6.48, -5.89, 18.45], [-9.79, -5.89, 28.88], [-7.4, -5.89, 28.88], [-8.1, -4.32, 27.49], [-2.5, -4.32, 27.45], [-9.73, -5.89, 25.98], [-7.45, -5.89, 25.98], [-8.1, -4.31, 24.51], [-2.52, -4.32, 24.51], [-9.73, -5.89, 23.06], [-7.46, -5.89, 23.04], [-8.1, -4.32, 21.57], [-2.52, -4.31, 21.61], [-9.72, -5.89, 20.16], [-7.47, -5.89, 20.04], [-8.14, -4.26, 18.63], [-2.52, -4.38, 18.74], [-5.87, -4.32, 28.88], [-3.48, -4.32, 28.88], [-4.18, -2.75, 27.49], [-6.43, -2.75, 27.45], [-5.81, -4.32, 25.98], [-3.53, -4.32, 25.98], [-4.17, -2.74, 24.51], [-6.45, -2.75, 24.51], [-5.81, -4.32, 23.04], [-3.54, -4.31, 23.06], [-4.18, -2.75, 21.59], [-6.46, -2.75, 21.57], [-5.83, -4.32, 20.05], [-3.52, -4.33, 20.15], [-4.16, -2.83, 18.73], [-6.49, -2.67, 18.61], [-1.94, -2.75, 28.88], [-7.4, -2.75, 28.88], [-8.1, -1.18, 27.49], [-2.5, -1.18, 27.45], [-1.88, -2.75, 25.98], [-7.45, -2.75, 25.98], [-8.1, -1.17, 24.51], [-2.52, -1.18, 24.51], [-1.88, -2.74, 23.05], [-7.46, -2.75, 23.04], [-8.1, -1.17, 21.59], [-2.53, -1.17, 21.57], [-1.88, -2.74, 20.11], [-7.47, -2.74, 20.09], [-8.09, -1.09, 18.73], [-2.57, -1.25, 18.6]], "relaxed_positions_A": [[-7.85, -3.93, 6.96], [-5.89, -1.97, 6.96], [-7.85, -1.97, 8.87], [-5.89, -3.93, 8.87], [-7.85, -3.93, 10.89], [-5.89, -1.96, 10.84], [-7.85, -1.97, 12.82], [-5.88, -3.92, 12.81], [-7.82, -3.96, 14.71], [-5.88, -1.96, 14.86], [-7.84, -2.15, 16.69], [-5.93, -4.08, 17.14], [-3.92, -3.93, 6.96], [-1.96, -1.97, 6.96], [-3.92, -1.97, 8.87], [-9.81, -3.93, 8.87], [-3.93, -3.93, 10.89], [-1.96, -1.96, 10.84], [-3.93, -1.96, 12.83], [-1.97, -3.92, 12.84], [-3.96, -3.89, 14.76], [-1.94, -1.97, 14.86], [-3.91, -1.78, 16.69], [-2.03, -3.89, 16.79], [-3.92, -0.0, 6.96], [-5.89, -5.89, 6.96], [-7.85, -5.89, 8.87], [-1.96, -0.0, 8.87], [-7.85, -7.85, 10.89], [-5.89, -5.89, 10.84], [-7.84, -5.89, 12.81], [-5.88, -7.85, 12.82], [-7.82, -7.81, 14.71], [-5.89, -5.89, 14.87], [-7.94, -5.89, 16.69], [-5.92, -7.7, 17.13], [-7.85, -0.0, 6.96], [-9.81, -5.89, 6.96], [-3.92, -5.89, 8.87], [-5.89, -0.0, 8.87], [-3.93, -7.85, 10.89], [-9.82, -5.89, 10.84], [-3.93, -5.89, 12.84], [-5.89, -0.0, 12.83], [-0.04, -0.04, 14.76], [-9.79, -5.89, 14.77], [-3.86, -5.89, 16.55], [-5.94, -0.03, 16.79], [-5.88, -1.17, 28.89], [-3.49, -1.17, 28.89], [-8.12, -7.46, 27.5], [-10.37, -7.46, 27.46], [-5.82, -1.17, 25.98], [-3.54, -1.17, 25.99], [-8.12, -7.45, 24.52], [-10.39, -7.46, 24.52], [-5.81, -1.17, 23.06], [-3.54, -1.17, 23.05], [-8.1, -7.46, 21.58], [-10.39, -7.46, 21.61], [-5.81, -1.17, 20.09], [-3.56, -1.18, 20.09], [-8.15, -7.5, 18.64], [-10.41, -7.34, 18.73], [-5.88, -7.46, 28.89], [-11.34, -7.46, 28.89], [-4.19, -5.88, 27.5], [-6.44, -5.89, 27.46], [-5.82, -7.45, 25.98], [-11.4, -7.46, 25.99], [-4.19, -5.88, 24.52], [-6.46, -5.88, 24.52], [-5.82, -7.46, 23.05], [-11.39, -7.46, 23.06], [-4.19, -5.88, 21.62], [-6.46, -5.89, 21.55], [-5.83, -7.47, 20.08], [-11.39, -7.44, 20.15], [-4.25, -5.88, 18.82], [-6.5, -5.89, 18.45], [-9.81, -5.89, 28.89], [-7.42, -5.89, 28.89], [-8.12, -4.31, 27.5], [-2.52, -4.32, 27.46], [-9.75, -5.88, 25.98], [-7.47, -5.88, 25.99], [-8.12, -4.31, 24.52], [-2.54, -4.31, 24.52], [-9.74, -5.89, 23.07], [-7.46, -5.89, 23.04], [-8.1, -4.31, 21.58], [-2.53, -4.31, 21.61], [-9.72, -5.89, 20.19], [-7.48, -5.89, 20.04], [-8.15, -4.27, 18.64], [-2.55, -4.42, 18.73], [-5.88, -4.32, 28.89], [-3.49, -4.32, 28.89], [-4.19, -2.74, 27.5], [-6.44, -2.74, 27.46], [-5.82, -4.31, 25.98], [-3.54, -4.31, 25.99], [-4.19, -2.74, 24.52], [-6.46, -2.74, 24.52], [-5.82, -4.32, 23.05], [-3.54, -4.31, 23.06], [-4.19, -2.74, 21.59], [-6.46, -2.74, 21.57], [-5.83, -4.31, 20.08], [-3.53, -4.33, 20.15], [-4.16, -2.84, 18.71], [-6.5, -2.67, 18.6], [-1.96, -2.75, 28.89], [-7.42, -2.74, 28.89], [-8.12, -1.17, 27.5], [-2.52, -1.17, 27.46], [-1.9, -2.74, 25.98], [-7.47, -2.74, 25.99], [-8.12, -1.17, 24.52], [-2.54, -1.17, 24.52], [-1.89, -2.75, 23.06], [-7.47, -2.75, 23.05], [-8.11, -1.17, 21.59], [-2.54, -1.18, 21.57], [-1.89, -2.75, 20.1], [-7.49, -2.74, 20.09], [-8.09, -1.08, 18.71], [-2.58, -1.25, 18.6]], "largest_force_eV_per_A": 0.048}, "run_times": ["structure search with the learned potential PET-MAD and D3 (128 atoms): 192 s on 16 vCPUs (AMD EPYC).", "r²SCAN+rVV10 relaxation of a slab in our DFT code, 5 runs (48 to 128 atoms): 30 to 216 s each on 16 vCPUs (AMD EPYC, Intel Xeon).", "r²SCAN+rVV10 single point of a slab in our DFT code, 5 runs (48 to 128 atoms): 41 to 266 s each on 16 vCPUs (AMD EPYC, Intel Xeon)."]}